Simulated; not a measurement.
{"formula": "Ca4Ir", "space_group": "I4_1/amd", "property": "surface energy and work function", "of": {"face": "(1 1 0)", "termination": "2 Ca, with Ir at 1.26 Å beneath it as cut"}, "method": {"name": "r²SCAN on a slab", "program": "dft", "known_error": "In our r²SCAN tests, work functions were 0.2 eV too low on average and up to 0.7 (37 faces of 16 crystals), and five elements' mean surface energies within 21% of measurement; compounds' are untested."}, "notes": ["The surface stress is rough: in our test on one face of a metal, it went from 0.8 to 1.9 N/m with the mesh and the thickness.", "The cut breaks 7.6 Ca–Ir (2.80 Å) and 3.8 Ca–Ca (3.28 Å) bonds per nm², for the two new faces together.", "The slab is bare and stoichiometric. A learned potential (PET-OMat) chose its cut and starting positions, from which r²SCAN relaxed it. A reconstruction may have been missed, and no other thickness was tried.", "The values leave out spin–orbit coupling."], "caution": "Some of these results are doubtful; see the notes after them.", "values": {"surface_energy_J_per_m2": 0.74, "work_function_eV": 2.73, "tensile_surface_stress_averaged_over_directions_N_per_m": 0.4, "outer_atoms_move_out_from_slab_middle_A": {"Ca": 0.2}}, "structure": {"origin_choice": 2, "cell": {"a": 9.048, "c": 8.205}, "sites": [["Ca", "16h", 0, 0.0531, 0.1914], ["Ir", "4a", 0, 0.75, 0.125]], "relaxed_in": "r²SCAN", "starting_structure": "a calculated one, made by putting other elements into a structure from the Materials Project or the Crystallography Open Database and relaxing it with the learned potential PET-OMat", "slab": {"atoms": 20, "thickness_A": 12.8, "surface_cell": {"a": 7.6, "b": 7.6, "gamma": 114.7}}}, "ground_state": {"method": "r²SCAN", "program": "dft", "energy_above_hull_meV_per_atom": 0, "magnetic_order": "none"}, "notes_on_the_results": {"notes": ["Relaxing moves Ca atoms by up to 2.1 Å, so the values are of a face that has rearranged, and may no longer end as it was cut.", "Another cut of this face gives 0.74 J/m²."]}, "run_times": {"this_property": ["The learned potential PET-OMat, first guess at the structure, which DFT may not use (10 atoms): 8 s on 4 vCPUs (AMD EPYC).", "The learned potential PET-OMat, screening and relaxations of candidate slabs, 3 runs (at most 112 atoms): from 26 s (1 face) to 4.0 min (13 faces) on 16 vCPUs (AMD EPYC), summing to 5.6 min.", "r²SCAN relaxation in a fixed cell, 4 runs (cell with vacuum): from 47 s (20 atoms, 25 k-points, 4 steps) to 81 s (30 atoms, 16 k-points, 5 steps) on 16 vCPUs (Intel Xeon), summing to 4.1 min.", "r²SCAN single point, 7 runs: from 32 s (10 atoms, 704 k-points) to 1.7 min (30 atoms, 36 k-points, cell with vacuum) on 16 vCPUs (Intel Xeon), summing to 7.0 min.", "Together these used 4.5 vCPU-hours.", "These runs were for 4 cuts of its faces together."]}}